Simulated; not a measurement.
{"formula": "YFeGa5", "space_group": "P4/mmm", "property": "relaxed structure and formation energy", "method": {"name": "r²SCAN", "program": "dft", "known_error": "On magnetic metals in our tests, it missed measured formation enthalpies by 0.08 eV per atom and volumes by 2% on average. Its competing phases and elements may have used any of our builds. Put on one zero, their energies agreed within 0.13 meV per atom in nine of ten, but about one magnetic run in fifty ended in another state."}, "notes": ["A learned potential took the relaxation's first steps, and DFT finished it. No distortion of lower symmetry was looked for, except any that an order of spins or orbitals brings, so the crystal may be unstable against one.", "The hull is built from a list of measured and predicted phases of these elements, in the same method. Most of those were relaxed by a learned potential and then loosely by DFT, which in a few left the potential's cell as it was.", "In our tests the cohesive energies of 22 transition metals missed by 0.4 eV per atom on average, and a compound carries its elements' errors in proportion.", "The states at the Fermi level are averaged over about 0.1 eV.", "A label such as Ga1 counts that element's sites, in the structure's order.", "The formation energy is relative to hcp Y (ferromagnetic in r²SCAN, unlike the real metal; the moments lower that metal by about 40 meV per Y atom), ferromagnetic bcc Fe and α-Ga.", "Our list of phases has no other structure of this formula, so none was compared.", "r²SCAN puts the magnetic metals Cr, Fe and Co too low in energy beside many of their compounds, so one that has been made can seem unstable, most of all where that element is among its competing phases. In our tests, the formation energies of CoSb, Co₂P, Zr₂Co, HfCo₂, FeGe, FeSi and Cr₃Si lay about 0.1 to 0.2 eV per atom above measured ones, but those of Pt's alloys with Cr or Fe (CrPt₃, FePt, FePt₃ and Fe₃Pt) lay about as far below.", "r²SCAN can give a metal moments that are too large, or that the real one lacks, and can choose the wrong order."], "structure": {"cell": {"a": 4.226, "c": 6.84}, "sites": [["Y", "1a", 0, 0, 0], ["Fe", "1b", 0, 0, 0.5], ["Ga", "1c", 0.5, 0.5, 0], ["Ga", "4i", 0, 0.5, 0.3106]], "relaxed_in": "r²SCAN", "before_relaxation": {"source": "a calculated one from the Alexandria database", "space_group": "P4/mmm", "cell": {"a": 4.229, "c": 6.863}, "sites": [["Y", "1a", 0, 0, 0], ["Fe", "1b", 0, 0, 0.5], ["Ga", "1c", 0.5, 0.5, 0], ["Ga", "4i", 0, 0.5, 0.3135]]}}, "values": {"formation_energy_eV_per_atom": -0.382, "energy_above_hull_meV_per_atom": 8, "cohesive_energy_eV_per_atom": 3.66, "band_gap_eV": 0.0, "states_at_fermi_level_per_eV_per_atom": 0.25, "unenhanced_sommerfeld_coefficient_mJ_per_K2_per_mol_of_atoms": 0.58, "density_g_per_cm3": 6.71, "volume_Å3_per_atom": 17.45, "magnetic_order": "antiferromagnetic", "kind_of_order_is_decided_in_this_method": true, "net_moment_μB_per_formula_unit": 0.0, "dimensions_of_bonding": 3, "is_polar": false, "nearest_neighbours_Å": {"Fe–Ga": 2.48, "Y–Ga": 2.99}, "neighbours": {"Y": "12 Ga (4 at 2.99 and 8 at 3.00 Å)", "Fe": "8 Ga at 2.48 Å [cube]", "Ga1": "4 Y at 2.99 Å and 8 Ga at 3.00 Å [cuboctahedron]", "Ga2": "2 Fe at 2.48 Å, 7 Ga (1 at 2.59, 4 at 2.99 and 2 at 3.00 Å) and 2 Y at 3.00 Å"}, "shortest_distances_of_other_pairs_Å": {"Y–Fe": 3.42}, "lowest_mixture_of_other_formulas": [{"formula": "FeGa3", "space_group": "P4_2/mnm", "share_of_atoms": 0.571, "formation_energy_eV_per_atom": -0.103, "structure_is_from": "the Materials Project"}, {"formula": "YGa2", "space_group": "P6/mmm", "share_of_atoms": 0.429, "formation_energy_eV_per_atom": -0.773, "structure_is_from": "the Materials Project"}], "energy_above_that_mixture_meV_per_atom": 8}, "notes_on_the_results": {"notes": ["The relaxed crystal is itself among the listed phases, one built by analogy with a form of YCoGa₅.", "Its electrons could fill whole bands, but these overlap the next by at least 0.75 eV."]}, "run_times": {"relaxation_and_ground_state": ["The learned potential PET-OMat, first guess at the structure, which DFT may not use (7 atoms): 9 s on 4 vCPUs (AMD EPYC).", "r²SCAN single point, 16 runs: from 9 s (7 atoms, 384 k-points, light settings) to 32 s (14 atoms, 196 k-points, spin-polarised, light settings) on 4 vCPUs (AMD EPYC), summing to 5.4 min.", "r²SCAN single point, 5 runs (spin-polarised): from 11 s (14 atoms, 192 k-points, light settings) to 18 s (14 atoms, 250 k-points, light settings) on 16 vCPUs (AMD EPYC), summing to 74 s.", "r²SCAN relaxation, 4 runs (spin-polarised): from 9 s (7 atoms, 294 k-points, 7 steps) to 24 s (14 atoms, 243 k-points, 5 steps) on 16 vCPUs (AMD EPYC), summing to 61 s.", "r²SCAN single point with band energies, 4 runs (14 atoms, 392 k-points, spin-polarised): from 16 s (bands at 17 k-points) to 47 s (bands at 280 k-points) on 16 vCPUs (AMD EPYC), summing to 2.2 min.", "Together these used 93 vCPU-minutes."]}}